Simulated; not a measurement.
{"formula": "SrAu2ZnAl", "space_group": "I-4m2", "property": "orbital make-up of the electronic states", "method": {"name": "r²SCAN, with Löwdin's projections of the states", "program": "our DFT code", "known_error": "In our tests on 61 crystals, our DFT code and VASP agreed within 0.05 eV on a centre and 1 point on a share nine times in ten, but another choice of orbitals often changes a share by 10 to 60% of itself, and typically moves a centre by 0.1 eV, or by 0.3 for an early metal's d and 0.7 for a metal's p."}, "notes": ["Our DFT code projects the states on free atoms' orbitals, made orthogonal by Löwdin's method, and our own script averages over energy, so counts and shares are approximate.", "A shell's centre is the mean energy of the middle 80% of its filled states, over all its element's atoms, and its marks are the means around their 10% and 90% points. Its count includes its share of the bonds, so a formally empty shell has one too.", "In our tests against measurement (in arXiv:1505.05245 and arXiv:2007.11150), r²SCAN put the d states of Zn and Cd 1.6 to 3.2 eV too high.", "Energies are from the Fermi level, and states are counted down to −12 eV, or −17 for Zn 3d and Al 3p. A shell may have gaps between its marks, so its centre is a mean and needn't be a level. Weight in a distant band can pull a mark far out, and the centre too.", "Densities of states are of both spins, and are converged to about 5%, except beside narrow peaks and in dips. Those at the Fermi level are averaged over about 0.1 eV, so beside a steep edge they take in its tail.", "The rest of the states lies in shells that aren't named, such as most elements' outer s, or in no orbital, as between the atoms. Most metals' empty p shells aren't projected on, so their neighbours' counts and shares take in part of that weight.", "The empty d shell of Sr is projected on for the shares, and not for the counts.", "The d shell of Sr is wide enough to take in part of the neighbours' states, so its weight at the Fermi level can be too high.", "These states are calculated without spin–orbit coupling, which would split Au 5d."], "values": {"filled_shells": {"Au 5d": {"electrons_per_atom": 9.7, "centre_eV": -5.14, "lower_mark_eV": -6.3, "upper_mark_eV": -4.0}, "Zn 3d": {"electrons_per_atom": 10.0, "centre_eV": -7.59, "lower_mark_eV": -7.7, "upper_mark_eV": -6.6}, "Al 3p": {"electrons_per_atom": 2.7, "centre_eV": -3.18, "lower_mark_eV": -6.9, "upper_mark_eV": -0.3}}, "states_at_the_fermi_level_per_eV_per_atom": 0.47, "mean_states_per_eV_per_atom_in_ranges_from_the_fermi_level": {"−1.5 to 0 eV": 0.37, "−0.3 to 0 eV": 0.42, "0 to 0.3 eV": 0.49, "0 to 1.5 eV": 0.41}, "shares_at_the_fermi_level_percent": {"Al 3p": 31, "Sr 4d": 26, "Au 5d": 7, "the rest": 35}, "states_at_the_fermi_level_per_eV_per_atom_of_its_element": {"Sr 4d": 0.63, "Au 5d": 0.085, "Zn 3d": 0.007, "Al 3p": 0.75}}, "structure": {"cell": {"a": 4.34, "c": 11.388}, "sites": [["Sr", "2a", 0, 0, 0], ["Au", "4e", 0, 0, 0.3753], ["Zn", "2c", 0, 0.5, 0.25], ["Al", "2d", 0, 0.5, 0.75]], "relaxed_in": "r²SCAN", "starting_structure": "a calculated one from the Alexandria database"}, "ground_state": {"method": "r²SCAN", "program": "our DFT code", "energy_above_hull_meV_per_atom": 10, "magnetic_order": "none"}, "notes_on_the_results": {"notes": ["Within 1.5 eV of the Fermi level the density of states, per eV and atom and averaged over about 0.1 eV, is highest (0.50) at +0.35 eV. Within 1.5 eV of the Fermi level it is lowest (0.28) at the upper end of that range."]}, "run_times": {"this_property": ["Our DFT code, r²SCAN single point with density of states, 2 runs (5 atoms, 9×9×9 k-mesh, 16×16×16 k-mesh for the density of states): 53 to 64 s each on 4 vCPUs (AMD EPYC).", "Of these, the runs added for the analysis of the shells (methods run: r²SCAN) used 4.3 vCPU-minutes.", "Of these, the runs added for the analysis of the Fermi level (methods run: r²SCAN) used 3.5 vCPU-minutes.", "A calculation may also rest on runs that weren't added for it."]}}